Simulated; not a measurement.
{"formula": "AcFeN3", "space_group": "C2/m", "property": "orbital make-up of the electronic states", "method": {"name": "r²SCAN, with Löwdin's projections of the states", "program": "our DFT code", "known_error": "In our tests on 61 crystals, our DFT code and VASP agreed within 0.05 eV on a centre and 1 point on a share nine times in ten, but another choice of orbitals often changes a share by 10 to 60% of itself, and typically moves a centre by 0.1 eV, or by 0.3 for an early metal's d and 0.7 for a metal's p."}, "notes": ["Our DFT code projects the states on free atoms' orbitals, made orthogonal by Löwdin's method, and our own script averages over energy, so counts and shares are approximate.", "A shell's centre is the mean energy of the middle 80% of its filled states, over all its element's atoms, and its marks are the means around their 10% and 90% points. Its count includes its share of the bonds, so a formally empty shell has one too.", "What a shell has below the lowest energy that is counted, as in the 2s bands of N, O and F, is left out, so its count can be short.", "Energies are from the valence-band top, and states are counted down to −12 eV. A shell may have gaps between its marks, so its centre is a mean and needn't be a level. Weight in a distant band can pull a mark far out, and the centre too.", "The shares of the highest filled and the lowest empty state are means over any states that are degenerate with them. Those within 0.3 eV can differ, since a flatter band nearby can outweigh that state.", "The rest of the states lies in shells that aren't named, such as most elements' outer s, or in no orbital, as between the atoms. Most metals' empty p shells aren't projected on, so their neighbours' counts and shares take in part of that weight.", "The d shell of Ac is wide enough to take in part of the neighbours' states, so its weight in the filled states can be too high.", "The f shell of Ac is empty in the free atom, so its count is mixed in from other states, and its weight in the filled states depends much on the projection.", "r²SCAN puts the empty f levels of Ac too low, so their share of the lowest empty states can be too high.", "The values leave out spin–orbit coupling.", "The remaining notes are on the crystal's structure and ground state.", "r²SCAN can choose the wrong magnetic order, or give one to a crystal that really has none."], "caution": "The crystal's structure or ground state is in some doubt; see the notes after the results.", "structure": {"cell": {"a": 11.041, "b": 4.203, "c": 7.456, "beta": 99.78}, "sites": [["Fe", "4i", 0.0372, 0, 0.1523], ["Ac", "4i", 0.3234, 0, 0.2234], ["N", "4i", 0.1014, 0, 0.376], ["N", "4i", 0.128, 0, 0.9653], ["N", "4i", 0.1538, 0, 0.5306]], "relaxed_in": "r²SCAN", "starting_structure": "a calculated one from the Alexandria database"}, "values": {"filled_shells": {"Fe 3d": {"electrons_per_atom": 6.5, "centre_eV": -2.33, "lower_mark_eV": -5.4, "upper_mark_eV": -0.6}, "Ac 6d": {"electrons_per_atom": 1.4, "centre_eV": -3.38, "lower_mark_eV": -7.5, "upper_mark_eV": -0.7}, "Ac 5f": {"electrons_per_atom": 0.4, "centre_eV": -3.33, "lower_mark_eV": -8.0, "upper_mark_eV": -0.5}, "N 2p": {"electrons_per_atom": 3.6, "centre_eV": -5.2, "lower_mark_eV": -8.4, "upper_mark_eV": -1.2}}, "shares_within_0.3_eV_of_the_valence_band_top_percent": {"N 2p": 49, "Fe 3d": 30, "Ac 6d": 11, "Ac 5f": 5, "the rest": 6}, "shares_within_0.3_eV_of_the_conduction_band_bottom_percent": {"Fe 3d": 42, "N 2p": 29, "Ac 6d": 19, "Ac 5f": 4, "the rest": 5}, "shares_of_the_highest_filled_state_percent": {"N 2p": 51, "Fe 3d": 28, "Ac 6d": 9, "Ac 5f": 6, "the rest": 6}, "shares_of_the_lowest_empty_state_percent": {"N 2p": 43, "Ac 6d": 25, "Fe 3d": 23, "Ac 5f": 3, "the rest": 6}}, "ground_state": {"method": "r²SCAN", "program": "our DFT code", "energy_above_hull_meV_per_atom": 163, "magnetic_order": "antiferromagnetic"}, "notes_on_the_results": {"notes": ["The remaining notes are on the crystal's structure and ground state.", "In its magnetic order, a distortion strains the crystal by up to 1.0% and shifts atoms by up to 0.03 Å, which is averaged out in the structure that is given.", "Without a U, the gap in r²SCAN of a compound with moments on an open d shell can be several times too narrow."]}, "run_times": {"this_property": ["Our DFT code, r²SCAN single point with density of states (20 atoms, 80 k-points, 560-point k-mesh for the density of states, spin-polarised): 3.5 min on 16 vCPUs (Intel Xeon)."]}}